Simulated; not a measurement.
{"formula": "CrZnAl2", "space_group": "P4/mmm", "property": "orbital make-up of the electronic states", "method": {"name": "r²SCAN, with Löwdin's projections of the states", "program": "our DFT code", "known_error": "In our tests on 61 crystals, our DFT code and VASP agreed within 0.05 eV on a centre and 1 point on a share nine times in ten, but another choice of orbitals often changes a share by 10 to 60% of itself, and typically moves a centre by 0.1 eV, or by 0.3 for an early metal's d and 0.7 for a metal's p."}, "notes": ["Our DFT code projects the states on free atoms' orbitals, made orthogonal by Löwdin's method, and our own script averages over energy, so counts and shares are approximate.", "A shell's centre is the mean energy of the middle 80% of its filled states, over all its element's atoms, and its marks are the means around their 10% and 90% points. Its count includes its share of the bonds, so a formally empty shell has one too.", "In our tests against measurement (in arXiv:1505.05245 and arXiv:2007.11150), r²SCAN put the d states of Zn and Cd 1.6 to 3.2 eV too high.", "Energies are from the Fermi level, and states are counted down to −17 eV. A shell may have gaps between its marks, so its centre is a mean and needn't be a level. Weight in a distant band can pull a mark far out, and the centre too.", "Densities of states are of both spins, and are converged to about 5%, except beside narrow peaks and in dips. Those at the Fermi level are averaged over about 0.1 eV, so beside a steep edge they take in its tail.", "The rest of the states lies in shells that aren't named, such as most elements' outer s, or in no orbital, as between the atoms. Most metals' empty p shells aren't projected on, so their neighbours' counts and shares take in part of that weight.", "The remaining notes are on the crystal's structure and ground state.", "r²SCAN puts the magnetic metals Cr, Fe and Co too low in energy beside many of their compounds, so one that has been made can seem unstable, most of all where that element is among its competing phases.", "r²SCAN can give a metal moments that are too large, or that the real one lacks, and can choose the wrong order."], "structure": {"cell": {"a": 3.906, "c": 3.788}, "sites": [["Cr", "1a", 0, 0, 0], ["Zn", "1c", 0.5, 0.5, 0], ["Al", "2e", 0, 0.5, 0.5]], "relaxed_in": "r²SCAN", "starting_structure": "a calculated one from the Alexandria database"}, "values": {"filled_shells": {"Cr 3d": {"electrons_per_atom": 5.3, "centre_eV": -1.92, "lower_mark_eV": -4.2, "upper_mark_eV": -0.6}, "Zn 3d": {"electrons_per_atom": 9.9, "centre_eV": -7.84, "lower_mark_eV": -8.1, "upper_mark_eV": -7.5}, "Al 3p": {"electrons_per_atom": 2.6, "centre_eV": -3.99, "lower_mark_eV": -8.3, "upper_mark_eV": -0.9}}, "states_at_the_fermi_level_per_eV_per_atom": 0.33, "mean_states_per_eV_per_atom_in_ranges_from_the_fermi_level": {"−1.5 to 0 eV": 0.62, "−0.3 to 0 eV": 0.36, "0 to 0.3 eV": 0.32, "0 to 1.5 eV": 0.33}, "shares_at_the_fermi_level_percent": {"Cr 3d": 48, "Al 3p": 35, "Zn 3d": 1, "the rest": 16}, "states_at_the_fermi_level_per_eV_per_atom_of_its_element": {"Cr 3d": 0.63, "Zn 3d": 0.014, "Al 3p": 0.23}}, "ground_state": {"method": "r²SCAN", "program": "our DFT code", "energy_above_hull_meV_per_atom": 31, "magnetic_order": "ferromagnetic"}, "notes_on_the_results": {"notes": ["Within 1.5 eV of the Fermi level the density of states, per eV and atom and averaged over about 0.1 eV, is highest (1.13) at −1.25 eV. It stays above half of that from −1.48 to −0.58 eV. Within 1.5 eV of the Fermi level it is lowest (0.27) at +1.00 eV."]}, "run_times": {"this_property": ["Our DFT code, r²SCAN single point with density of states (4 atoms, 9×9×9 k-mesh, 17×17×17 k-mesh for the density of states, spin-polarised): 40 s on 4 vCPUs (Intel Xeon)."]}}